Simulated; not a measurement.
{"formula": "Ba2CaCu2HgO6", "space_group": "P4/mmm", "property": "magnetic ground state among collinear orders", "method": {"name": "r²SCAN", "program": "dft", "known_error": "On insulators without a U in our tests, it told rightly whether a magnet has a net moment or is an antiferromagnet in 124 of 135, missed measured ordered moments by 0.4 μB on average, and gave an order to 9 of 22 that really have none. Its competing phases and elements may have used one too. Put on one zero, their energies agreed within 0.13 meV per atom in nine of ten, but about one magnetic run in fifty ended in another state."}, "notes": ["The moments are spins alone, and a site's is that within a sphere whose radius is about 0.4 of its atom's shortest bond.", "The values with spin–orbit coupling rest on a further run, with no atom moved and the spins started along c. All the others leave it out."], "caution": "Some of these results are doubtful; see the notes after them.", "structure": {"cell": {"a": 3.863, "c": 12.823}, "sites": [["Ba", "2g", 0, 0, 0.2706], ["Ca", "1a", 0, 0, 0], ["Cu", "2h", 0.5, 0.5, 0.1169], ["Hg", "1d", 0.5, 0.5, 0.5], ["O", "2h", 0.5, 0.5, 0.346], ["O", "4i", 0, 0.5, 0.1214]], "relaxed_in": "r²SCAN", "starting_structure": "a calculated one from the Materials Project"}, "values": {"magnetic_order": "antiferromagnetic", "kind_of_order_is_decided_in_this_method": true, "net_moment_μB_per_formula_unit": 0.0, "site_moments_μB": {"Cu": [0.47, -0.47]}, "with_spin_orbit": {"sizes_of_spin_moments_μB": {"Cu": 0.47}}, "without_it_on_the_same_k_points": {"sizes_of_spin_moments_μB": {"Cu": 0.47}}, "list_of_orders": [{"order": "the ground state's order (spins opposed in all of the Cu–Cu pairs at 2.99 Å, all at 3.86 Å and all at 9.86 Å)", "energy_meV_per_magnetic_atom": -36}, {"order": "spins opposed in all of the Cu–Cu pairs at 2.99 Å, all at 3.86 Å and none at 9.86 Å", "energy_meV_per_magnetic_atom": -36}, {"order": "spins opposed in none of the Cu–Cu pairs at 2.99 Å, all at 3.86 Å and all at 9.86 Å", "energy_meV_per_magnetic_atom": -33}, {"order": "spins opposed in none of the Cu–Cu pairs at 2.99 Å, all at 3.86 Å and none at 9.86 Å", "energy_meV_per_magnetic_atom": -33}, {"order": "parallel spins (0.1 μB on Cu)", "energy_meV_per_magnetic_atom": 0}]}, "ground_state": {"method": "r²SCAN", "program": "dft", "energy_above_hull_meV_per_atom": 0}, "notes_on_the_results": {"notes": ["By their coarse meshes of k-points, the list's energies can be several meV off.", "Spins are opposed in all of the Cu–Cu pairs at 3.00 Å and in all at 3.86 Å. The spins form (112) layers 1.2 to 1.3 Å apart, two up and two down. The pairs that O bridges at over 140° are Cu–O–Cu at 3.86 Å (177°), all opposed.", "This is the lowest state found from 15 collinear starts. The list's distances and energies, per Cu, are from rougher runs with fewer k-points, on the structure relaxed from parallel spins. With the two compared states relaxed and with the full k-points, this state lies 43 meV per Cu below the state without moments. In the list, the state at 0 is a metal.", "Without a U, the gap in r²SCAN of a compound with moments on an open d shell can be several times too narrow."]}}